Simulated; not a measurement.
{"formula": "TiBr3", "space_group": "P-1", "property": "one free layer's structure and bands, and the energy to peel it off the crystal", "method": {"name": "r²SCAN+U+rVV10 (U = 1.4 eV on Ti), with HSE06 for the gap that is marked so", "program": "dft", "known_error": "Layers with moments or a Hubbard U are all but untested against measurement, and in our tests of r²SCAN+rVV10 on others its exfoliation energies lay within the wide scatter of measurements for three crystals and 35% under the one measurement for a fourth, the gaps of 11 monolayers were on average a fifth narrower than tunnelling spectra give on a substrate (which itself narrows them), and the ionisation energies of three dichalcogenides were within 0.15 eV of the usual values on a substrate, so that with the narrow gaps their affinities came out 0.4 to 0.6 eV too large, while wide-gap BN's ionisation energy was 1.5 eV too small. Those tests were all without HSE06."}, "notes": ["Here k is in the reciprocal vectors of the layer's cell.", "The layer's gap and levels depend on the Hubbard U, and on the program: in our tests on three such layers, two programs' gaps differed by 0.03 to 0.5 eV.", "The layer's values leave out spin–orbit coupling.", "The free layer keeps the order of spins that it has within the crystal, and no other was tried.", "The shortest contact between the crystal's layers is Br–Br.", "The layer was relaxed with about 14 Å of vacuum between its images, keeping its symmetry, and wasn't tested for distortions or unstable vibrations. Its cell is converged to about 0.3% by its stress, with any steps made between relaxations in fixed cells.", "The space group and the ground state are the bulk crystal's, as are the sizes of the errors in the later notes, though their warnings about the method hold for the layer too.", "The remaining notes are on the crystal's structure and ground state.", "In our tests on five chlorides and bromides, the gap in r²SCAN with a U was up to 1.5 eV too narrow.", "r²SCAN+U+rVV10 can choose the wrong magnetic order, or give one to a crystal that really has none.", "A U can give moments to a compound with one d electron that really has none, as it does the metal SrVO₃, and VO₂, whose ions really pair.", "With a U, an order of the d orbitals can distort a crystal far more than it really does."], "caution": "Some of these results are doubtful; see the notes after them.", "values": {"exfoliation_energy_meV_per_Å2": 12.5, "exfoliation_energy_meV_per_atom": 58, "layer_band_gap_eV": 1.67, "layer_gap_is_direct": null, "layer_least_direct_gap_within_one_spin_eV": 1.67, "layer_least_direct_gap_at": "a point near k = (0.25, −0.62)", "layer_band_gap_hse06_eV": 2.47, "layer_ionisation_energy_eV": 6.44, "layer_electron_affinity_eV": 4.78, "layer_magnetic_order": "ferromagnetic", "layer_net_moment_μB_per_formula_unit": 1.0, "layer_thickness_between_outermost_nuclei_Å": 2.98, "layer_strain_when_freed_percent": {"least": 0.2, "greatest": 0.4}, "layer_spacing_in_the_crystal_Å": 6.18, "shortest_contact_between_layers_Å": 3.83}, "structure": {"free_layer": {"layer_group_in_its_standard_setting": "c2/m11", "cell": {"a": 6.473, "b": 6.605, "gamma": 119.34}, "columns": ["element", "x", "y", "height_Å", "moment_within_its_sphere_μB"], "atoms": [["Ti", 0.1626, 0.3253, 0.0, 0.89], ["Ti", 0.8374, 0.6748, 0.0, 0.89], ["Br", 0.141, 0.6473, -1.492, -0.02], ["Br", 0.4937, 0.3525, -1.492, -0.02], ["Br", 0.8494, 0.0, -1.492, -0.01], ["Br", 0.1506, 0.0001, 1.492, -0.01], ["Br", 0.5063, 0.6476, 1.492, -0.02], ["Br", 0.859, 0.3528, 1.492, -0.02]], "relaxed_in": "r²SCAN+U+rVV10 (U = 1.4 eV on Ti)"}, "bulk_crystal": {"cell": {"a": 6.449, "b": 6.59, "c": 7.203, "alpha": 90.98, "beta": 116.03, "gamma": 119.29}, "sites": [["Ti", "2i", 0.1632, 0.3258, 0.0007], ["Br", "2i", 0.014, 0.4308, 0.2409], ["Br", "2i", 0.3105, 0.0794, 0.2406], ["Br", "2i", 0.3351, 0.2698, 0.7589]], "relaxed_in": "r²SCAN+U+rVV10 (U = 1.4 eV on Ti)", "starting_structure": "a measured one from the Crystallography Open Database"}}, "ground_state": {"method": "r²SCAN+U+rVV10", "program": "dft", "energy_above_hull_meV_per_atom": 0, "magnetic_order": "ferromagnetic", "kind_of_order_is_decided_in_this_method": false}, "notes_on_the_results": {"notes": ["The layer's gap comes out indirect, with its valence top at a point near k = (0.24, −0.61) and its conduction bottom at k = (0.5, 0), but by under 0.1 eV, too little for the method to settle.", "In HSE06, by the DFT code, at the same positions and without spin–orbit coupling, the layer's gap is 2.47 eV. The crystal's gap in HSE06 is 2.35 eV.", "Its electrons with a Hubbard U keep the orbitals that they fill in the crystal.", "The remaining notes are on the crystal's structure and ground state.", "The crystal's relaxation began in space group R-3 with 8 atoms in the primitive cell, and didn't keep that symmetry.", "The magnetic order is undecided, since the lowest states are too close to rank with confidence.", "The gap depends on the order: in r²SCAN+U+rVV10 and on the same k-points, another state, with opposed spins and no net moment, has a gap that is 0.09 eV wider."]}, "run_times": {"this_property": ["r²SCAN+U+rVV10 single point, 7 runs (8 atoms, 80 k-points, spin-polarised): 9 to 17 s each on 16 vCPUs (AMD EPYC), summing to 91 s.", "r²SCAN+U+rVV10 single point, 2 runs (8 atoms, 16 k-points, spin-polarised, cell with vacuum): 38 to 42 s each on 4 vCPUs (AMD EPYC).", "r²SCAN+U+rVV10 relaxation in a fixed cell, 5 runs (8 atoms, 16 k-points, spin-polarised, cell with vacuum): from 18 s to 23 s (both of those: 5 steps) on 16 vCPUs (AMD EPYC), summing to 1.8 min.", "r²SCAN+U+rVV10 single point with band energies, 2 runs (8 atoms, 16 k-points, spin-polarised, cell with vacuum): 33 s (bands at 79 k-points) and 34 s (bands at 46 k-points) on 16 vCPUs (AMD EPYC).", "HSE06 single point with band energies (8 atoms, 16 k-points, bands at 4 k-points, spin-polarised, cell with vacuum): 40 s on 32 vCPUs (AMD EPYC).", "HSE06 single point with band energies (8 atoms, 48 k-points, bands at 6 k-points, spin-polarised): 42 s on 16 vCPUs (AMD EPYC).", "Together these used 1.8 vCPU-hours."]}}